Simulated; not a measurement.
{"defect": "Si in place of C (an antisite)", "place": "3.8 Å into the 4H-SiC from interface 1, the Si face, (0001), of 4H-SiC under nitrided SiO₂", "stack": "nitrided SiO₂ on the polar faces of 4H-SiC", "series": ["Si on the C site of 4H-SiC in a stack of nitrided SiO₂ on the polar faces of 4H-SiC, by its depth at interface 1, the Si face, (0001), of 4H-SiC under nitrided SiO₂"], "model": "The clean cell has 283 atoms and is 11.1 × 11.1 Å in the plane. It repeats 15 Å of 4H-SiC and 12 Å of amorphous SiO₂, with no vacuum. In the plane the 4H-SiC has r²SCAN's lattice constant (a = 3.078 Å). The film is one small, fully bonded network of about 2.3 g/cm³, which stands in for the glass. It has five N atoms near interface 1, but its band edges and permittivity are taken as the pure oxide's. Interface 1 has six Si–O and five Si–N bonds to the film, with one C adatom on three Si. Interface 2 has three C–Si and three C–O bonds to the film, with eight threefold N atoms in place of C. The cell is one of 48 networks that were annealed by switching bonds under a model of springs, with three H atoms on chosen sorts of site. The learned potential PET-MAD relaxed the lowest, and r²SCAN chose among eight for a low energy, a clean gap, a small field in the channel and a usual density. The cell was aged until 47 anneals and pushes with PET-MAD proposed nothing that r²SCAN put 0.01 eV lower. r²SCAN then relaxed its atoms and its period. A real interface has many local structures, and this is only one.", "method": "Plane-wave PAW DFT in our DFT code, with waves that fade out about a cutoff of 510 eV and end at 561, the one k-point (¼, ¼, ¼) and 0.01 eV of Gaussian smearing. The meta-GGA r²SCAN and the screened hybrid HSE06 each relaxed all the atoms, at a fixed lattice. The learned potential PET-MAD, which knows no charge, relaxed 50 starts near this site and proposed 8 forms. Rough neutral single points, and then the relaxed states' orbitals, suggested which charges could be stable with the Fermi level between about -0.3 and 3.4 eV on HSE06's scale below. No charge past ±4 was tried, nor past ±2 in a cell that differs from the clean one only by an O atom or an added H. r²SCAN relaxed the likeliest forms, and some that were built by rule, with the charge +4, +3, +2, +1 or 0. In each charge that it held, it also relaxed any new form among the lowest two that another learned potential found from those forms and 32 or more distortions. That search had two rounds, whose starts and forms are counted together, repeats included. The second had more and other distortions, and handed up to twice as many forms to r²SCAN. HSE06 relaxed the lowest of them and further starts, with the charge +2, +1 or 0. Each charge's lowest state was then solved again, in every functional, with a free spin and a search for lower electronic states. A charge counts only if it stays at the defect. Its periodic images are removed by this study's own solution of Komsa and Pasquarello's model, with a Gaussian charge and a fitted dipole between layers of calculated permittivity, lined up at the far atoms. As a check, HSE06 relaxed each state again in a cell of twice the area, without that search. A layer's band edges are calculated apart, in the same functional on a k-mesh, and lined up by the potential at its inner atoms. They are the bulk material's, and lack a thin layer's confinement, though a monolayer's are those of the lone sheet. A crystal's have r²SCAN's shift from spin–orbit coupling, which nothing else has, and a glass's lie in the tails of its bands. No energy has vibrations or temperature.", "known_errors": "Against 10 measured levels of dangling bonds at Si and SiC under SiO₂, HSE06 was 0.58 eV off on average (28% of the gap). That failed our check, as it did no better between like cases than predicting no change. On Si its +1/0 levels were on average 0.31 eV too low (28%), and its 0/−1 levels 0.13 eV too high (12%). On SiC those of a C adatom over a second-layer C, which may not be the measured centre, were 2.01 eV too high (62%). On the hollow site, which was tried afterwards, its +1/0 level was 0.43 eV too low (13%), and its 0/−1 level 0.92 eV too high (28%). Against 46 measured levels of main-group defects in bulk crystals, placed in the middle of such stacks' channels, HSE06 gave a value for 43, and was 0.13 eV off on average (7% of the gap). That missed our marks, but beat predicting no change between like cases. Against 24 measured levels of transition metals placed likewise, HSE06 was 0.18 eV off on average (13% of the gap). That passed our check. Against 9 measured levels in insulators, which are less surely assigned, HSE06 gave a value for 7, and was 0.54 eV off on average (8% of the insulator's calculated gap), mostly too low. That missed our marks, but beat predicting no change between like cases. Against 36 measured valence offsets at insulators, HSE06 was 0.73 eV off on average (36% of their size), mostly too low. That missed our marks, but beat predicting no change between like cases. HSE06's isotropic hyperfine couplings were a median of 22% from 9 measured ones. That missed our marks, but beat predicting no change between like cases. A 4×4 k-mesh moved r²SCAN's formation energies of seven defects by up to 0.03 eV (about 1%) in a stack on Si that is 12 Å wide, and a Si vacancy's by 0.18 eV (about 5%) in one of 11 Å. The search for forms had one round unless the method says two, and it can miss a lower one, above all in a glass. After one round, a harder search put some charge over 0.1 eV lower in r²SCAN in 18 of 70 random defects, by 0.55 eV on average (19% of those formation energies) and up to 1.3. After two, a third round did so in 8 of 50 others, by 0.47 eV on average (23% of those formation energies) and up to 1.0. A state with fewer than two unpaired electrons had our DFT code's light search for lower electronic states, and its standard one lowered none of 180 such states. In 139 defects, VASP's r²SCAN levels on the same structures differed by 0.02 eV on average (0.8% of the first layer's HSE06 gap).", "notes": ["At a level outside the gap of 4H-SiC, one of the two charges would in time give its carrier to those bands. It stays at the defect here, since this thin cell's gap is wider or its own atoms hold it."], "conventions": "Edges, levels and orbitals count from each functional's own valence edge of 4H-SiC, where that layer comes nearest to the defect. A formation energy has the Fermi level there, and exchanges atoms with Si and graphite. A solid element has its r²SCAN structure, a dense k-mesh, and no spin unless it's Cr, Mn, Fe, Co or Ni. Atoms keep their numbers in the clean stack. The near atoms' places count from the defect's centre, with z across the layers. Each is at its periodic image nearest that, so a bond may cross the cell's edge. An IAO charge is an atom's charge in our DFT code's intrinsic atomic orbitals. A distortion includes any shift of whole layers against each other, which so small a cell can exaggerate.", "the_site_in_the_clean_stack_in_HSE06": {"atoms": [{"atom": "C131", "bonds_angstrom": ["Si 1.884", "Si 1.889", "Si 1.893", "Si 1.909"], "bond_angles_degrees": [108.2, 109.0, 109.3, 109.7, 110.1, 110.5], "iao_charge": -1.05}]}, "band_edges_eV": {"HSE06": {"4H-SiC": {"valence": 0.0, "conduction": 3.13}, "amorphous SiO₂": {"valence": -2.52, "conduction": 4.96}}, "HISS": {"4H-SiC": {"valence": 0.0, "conduction": 3.67}, "amorphous SiO₂": {"valence": -2.9, "conduction": 5.65}}, "TASK": {"4H-SiC": {"valence": 0.0, "conduction": 2.96}, "amorphous SiO₂": {"valence": -2.34, "conduction": 6.16}}, "r²SCAN": {"4H-SiC": {"valence": 0.0, "conduction": 2.6}, "amorphous SiO₂": {"valence": -2.08, "conduction": 4.28}}, "G₀W₀ from HSE06, in the bulk crystal, on HSE06's scale, with no like correction to the defect's levels": {"known_error": "G₀W₀'s edges aren't shown to be better than the hybrids'. It has no vertex terms or vibrations, its gap of Si is 1.41 eV, or 26% over the 1.12 measured at room temperature, and a start from r²SCAN made seven crystals' gaps 6 to 15% narrower.", "4H-SiC": {"valence": -0.68, "conduction": 3.01}}}, "lowest held charges as the Fermi level rises through the gap of 4H-SiC": {"HSE06": ["+1", "0"], "HISS": ["+1", "0"], "TASK": ["+1", "0"], "r²SCAN": ["+1", "0"]}, "charge_transition_levels": [{"charges": "+2/+1", "eV": {"HSE06": -0.28, "HISS": -0.26, "TASK": -0.47}, "against 4H-SiC": {"under the valence edge": ["HSE06", "HISS", "TASK"]}, "in_HSE06": {"both_charges_can_be_the_lowest": true, "mass_weighted_distortion_angstrom_root_u": 1.0, "from the edges of 4H-SiC, eV": {"over_valence": -0.28, "under_conduction": 3.42}, "from the edges of amorphous SiO₂, eV": {"over_valence": 2.23, "under_conduction": 5.24}, "at the fixed atoms of charge +2": {"vertical_level_eV": 0.04, "relaxation_energy_eV": 0.33}, "eV in a cell of twice the area": -0.32}}, {"charges": "+1/0", "eV": {"HSE06": 0.29, "HISS": 0.42, "TASK": 0.07, "r²SCAN": 0.07}, "against 4H-SiC": {"in the gap": ["HSE06", "HISS", "TASK", "r²SCAN"]}, "in_HSE06": {"both_charges_can_be_the_lowest": true, "mass_weighted_distortion_angstrom_root_u": 1.0, "from the edges of 4H-SiC, eV": {"over_valence": 0.29, "under_conduction": 2.84}, "from the edges of amorphous SiO₂, eV": {"over_valence": 2.81, "under_conduction": 4.67}, "at the fixed atoms of charge +1": {"vertical_level_eV": 0.67, "relaxation_energy_eV": 0.38}, "at the fixed atoms of charge 0": {"vertical_level_eV": -0.03, "relaxation_energy_eV": 0.32}, "eV in a cell of twice the area": 0.26}}], "U = E(q+1) + E(q−1) − 2E(q), in eV, by q": {"+1": {"HSE06": 0.57, "HISS": 0.68, "TASK": 0.54}}, "charge_states": [{"charge": "+2", "formation_energy_eV": {"HSE06": 3.82, "HISS": 3.79}, "in_HSE06": {"net_spin_moment_mu_B": 0, "atoms": [{"atom": "Si284", "bonds_angstrom": {"Si116": 2.188, "Si147": 2.2, "Si141": 2.211, "Si136": 2.326}, "bond_angles_degrees": [104.0, 105.7, 110.0, 110.6, 111.4, 114.8], "iao_charge": 0.0}], "new_bonds_angstrom": {"Si116–Si284": 2.19, "Si136–Si284": 2.33, "Si141–Si284": 2.21, "Si147–Si284": 2.2}, "largest_move_of_a_host_atom_angstrom": {"within 5 Å": 0.45, "beyond": 0.08}, "localised_orbitals": [{"eV": -0.11, "spin": "both", "filling": 0.0, "share_on_the_near_atoms": 0.7, "largest_shares": {"Si284": 0.21, "Si136": 0.1, "C122": 0.07, "C121": 0.07}}], "included_correction_for_periodic_images_eV": 0.27, "near_atoms_angstrom": {"Si284": [0.0, 0.0, -0.07], "Si147": [1.96, 0.63, 0.71], "Si141": [-0.56, -1.98, 0.73], "Si116": [0.04, -0.01, -2.26], "Si136": [-1.49, 1.52, 0.87], "C122": [-0.76, 2.89, -0.13], "C121": [-2.92, 0.75, -0.04], "C128": [0.86, -2.97, -0.03], "C132": [3.01, -0.74, -0.05], "C162": [1.76, 0.49, 2.55], "C156": [-0.46, -1.8, 2.56], "C124": [-2.2, -2.28, -0.03], "C125": [2.23, 2.29, -0.06], "C96": [-0.42, -1.77, -2.65], "C91": [-1.28, 1.25, -2.7], "C102": [1.78, 0.51, -2.66], "C151": [-1.26, 1.29, 2.73]}}, "change of HSE06's formation energy in a cell of twice the area, eV": 0.06}, {"charge": "+1", "formation_energy_eV": {"HSE06": 3.54, "HISS": 3.53, "r²SCAN": 3.88}, "in_HSE06": {"net_spin_moment_mu_B": 1, "atoms": [{"atom": "Si284", "bonds_angstrom": {"Si147": 2.178, "Si141": 2.186, "Si116": 2.19, "Si136": 2.239}, "bond_angles_degrees": [106.2, 107.9, 108.9, 110.5, 110.5, 112.8], "iao_charge": -0.11}], "new_bonds_angstrom": {"Si116–Si284": 2.19, "Si136–Si284": 2.24, "Si141–Si284": 2.19, "Si147–Si284": 2.18}, "largest_move_of_a_host_atom_angstrom": {"within 5 Å": 0.36, "beyond": 0.07}, "hirshfeld_spins": {"Si284": 0.22, "Si136": 0.12, "C122": 0.07, "C121": 0.07}, "hyperfine_couplings_MHz": [{"atom": "Si284", "isotope": "Si-29", "isotropic": -3.3, "principal_values": [-97.4, 43.4, 44.1]}, {"atom": "Si136", "isotope": "Si-29", "isotropic": -2.7, "principal_values": [-47.7, 19.4, 20.3]}, {"atom": "C122", "isotope": "C-13", "isotropic": 17.7, "principal_values": [8.9, 9.3, 34.9]}, {"atom": "C121", "isotope": "C-13", "isotropic": 13.6, "principal_values": [5.1, 5.4, 30.4]}], "localised_orbitals": [{"eV": 0.47, "spin": "down", "filling": 0.0, "share_on_the_near_atoms": 0.73, "largest_shares": {"Si284": 0.22, "Si136": 0.12, "C122": 0.07, "C121": 0.06}}], "included_correction_for_periodic_images_eV": 0.07, "near_atoms_angstrom": {"Si284": [0.0, 0.0, -0.04], "Si147": [1.97, 0.6, 0.69], "Si141": [-0.52, -1.98, 0.72], "Si136": [-1.45, 1.47, 0.81], "Si116": [0.03, 0.0, -2.23], "C122": [-0.79, 2.94, -0.13], "C121": [-2.97, 0.77, -0.04], "C128": [0.87, -3.0, -0.03], "C132": [3.05, -0.75, -0.04], "C162": [1.77, 0.49, 2.55], "C124": [-2.19, -2.28, -0.03], "C156": [-0.46, -1.8, 2.57], "C125": [2.22, 2.28, -0.06], "C96": [-0.41, -1.76, -2.65], "C91": [-1.28, 1.25, -2.69], "C102": [1.77, 0.51, -2.66], "C151": [-1.27, 1.3, 2.72]}}, "change of HSE06's formation energy in a cell of twice the area, eV": 0.03}, {"charge": "0", "formation_energy_eV": {"HSE06": 3.83, "HISS": 3.95, "r²SCAN": 3.95}, "in_HSE06": {"net_spin_moment_mu_B": 0, "atoms": [{"atom": "Si284", "bonds_angstrom": {"Si147": 2.152, "Si141": 2.158, "Si136": 2.16, "Si116": 2.188}, "bond_angles_degrees": [107.7, 108.8, 109.3, 109.5, 110.6, 110.9], "iao_charge": -0.24}], "new_bonds_angstrom": {"Si116–Si284": 2.19, "Si136–Si284": 2.16, "Si141–Si284": 2.16, "Si147–Si284": 2.15}, "largest_move_of_a_host_atom_angstrom": {"within 5 Å": 0.29, "beyond": 0.07}, "localised_orbitals": [{"eV": 0.01, "spin": "both", "filling": 1.0, "share_on_the_near_atoms": 0.71, "largest_shares": {"Si284": 0.2, "Si147": 0.09, "Si141": 0.08, "C124": 0.06}}, {"eV": 0.18, "spin": "both", "filling": 1.0, "share_on_the_near_atoms": 0.64, "largest_shares": {"Si284": 0.17, "Si136": 0.08, "C122": 0.06, "C121": 0.05}}], "included_correction_for_periodic_images_eV": 0.0, "near_atoms_angstrom": {"Si284": [0.0, 0.0, 0.0], "Si147": [1.97, 0.55, 0.68], "Si141": [-0.47, -1.98, 0.71], "Si136": [-1.42, 1.44, 0.76], "Si116": [0.02, 0.0, -2.19], "C122": [-0.82, 2.98, -0.14], "C121": [-3.01, 0.79, -0.04], "C124": [-2.17, -2.27, -0.03], "C162": [1.77, 0.48, 2.55], "C125": [2.21, 2.26, -0.05], "C128": [0.89, -3.04, -0.02], "C156": [-0.45, -1.81, 2.57], "C132": [3.08, -0.77, -0.04], "C96": [-0.41, -1.76, -2.64], "C91": [-1.28, 1.25, -2.68], "C102": [1.77, 0.5, -2.65], "C151": [-1.28, 1.31, 2.72]}}, "change of HSE06's formation energy in a cell of twice the area, eV": -0.01}], "to_add_to_HSE06's_formation_energies_eV": {"with Si from 4H-SiC that is in equilibrium with the element C": 0.55, "with C from 4H-SiC that is in equilibrium with the element Si": -0.55}, "charges_tried_and_not_held": {"r²SCAN": {"+4": "a hole lay in the stack's own filled states, wholly or in part", "+3": "a hole lay in the stack's own filled states, wholly or in part", "+2": "a hole lay in the stack's own filled states, wholly or in part"}}, "agreement_of_the_functionals": {"formation_energies_of_one_sign": "3 of 3"}, "run_times": ["r²SCAN relaxation in our DFT code, 14 runs (283 atoms): 42 to 442 s each on 16 vCPUs (AMD EPYC, Intel Xeon, Intel Xeon 6975P-C).", "search of the defect's forms with the learned potential PET-MAD, 2 runs (283 atoms): 416 to 573 s each on 16 vCPUs (AMD EPYC).", "r²SCAN single point with a search for lower states in our DFT code (283 atoms): 96 s on 16 vCPUs (AMD EPYC).", "r²SCAN rough single points on the proposed forms in our DFT code (283 atoms): 115 s on 16 vCPUs (AMD EPYC 9755).", "relaxations with a learned potential, and not DFT, 6 runs (283 atoms): 6 to 17 s each on one shared H100.", "r²SCAN single point with a search for lower states in our DFT code, 6 runs (283 atoms): 13 to 41 s each on one H100.", "r²SCAN relaxation in our DFT code, 6 runs (283 atoms): 11 to 17 s each on one H100.", "HSE06 relaxation in our DFT code (283 atoms): 272 s on 16 vCPUs (AMD EPYC).", "HSE06 single point with a search for lower states in our DFT code, 7 runs (283 atoms): 31 to 46 s each on one H100.", "HSE06 relaxation in our DFT code, 6 runs (283 to 566 atoms): 16 to 65 s each on one H100.", "HISS single point with a search for lower states in our DFT code, 3 runs (283 atoms): 51 to 157 s each on one H100.", "HISS single point with a search for lower states in our DFT code (283 atoms): 56 s on one H200.", "TASK single point with a search for lower states in our DFT code, 3 runs (283 atoms): 11 to 16 s each on one H100.", "TASK single point with a search for lower states in our DFT code (283 atoms): 86 s on 16 vCPUs (AMD EPYC).", "HSE06 relaxation in our DFT code (566 atoms): 36 s on one H200."]}